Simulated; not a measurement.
{"formula": "Tl2ScGaI6", "space_group": "R3", "property": "relaxed structure and formation energy", "method": {"name": "r²SCAN+rVV10", "program": "our DFT code"}, "notes": ["A learned potential took the relaxation's first steps, and DFT finished it. No distortion of lower symmetry was looked for, except any that an order of spins or orbitals brings, so the crystal may be unstable against one.", "The values with spin–orbit coupling rest on a further run, with no atom moved. All the others leave it out. In our tests on six compounds, our DFT code and VASP differed by 0.01 eV per atom on average in the coupling's effect on the formation energy.", "The hull is built from a list of measured and predicted phases of these elements, in the same method. Most of those were relaxed by a learned potential and then loosely by DFT, which in a few left the potential's cell as it was.", "In our tests the cohesive energies of 22 transition metals missed by 0.4 eV per atom on average, and a compound carries its elements' errors in proportion.", "Without spin–orbit coupling, which lowers free atoms of Tl, Pb, Bi and Po, the cohesive energy is too high.", "A label such as Tl1 counts that element's sites, in the structure's order.", "Our list of phases has no other structure of this formula, so none was compared.", "The gap of a halide in r²SCAN+rVV10 is typically 25 to 35% too narrow, by our tests."], "structure": {"cell": {"a": 8.334, "c": 19.922}, "sites": [["Tl", "3a", 0, 0, 0], ["Tl", "3a", 0, 0, 0.4844], ["Sc", "3a", 0, 0, 0.705], ["Ga", "3a", 0, 0, 0.21], ["I", "9b", 0.0203, 0.4193, 0.4525], ["I", "9b", 0.0819, 0.7191, 0.2863]], "relaxed_in": "r²SCAN+rVV10", "before_relaxation": {"source": "a calculated one from the Alexandria database", "space_group": "R3", "cell": {"a": 8.394, "c": 21.129}, "sites": [["Tl", "3a", 0, 0, 0], ["Tl", "3a", 0, 0, 0.4904], ["Sc", "3a", 0, 0, 0.6985], ["Ga", "3a", 0, 0, 0.2046], ["I", "9b", 0.0211, 0.418, 0.4422], ["I", "9b", 0.0826, 0.7185, 0.2823]]}}, "values": {"formation_energy_eV_per_atom": -0.882, "energy_above_hull_meV_per_atom": 72, "cohesive_energy_eV_per_atom": 2.95, "band_gap_eV": 2.04, "gap_is_direct": false, "least_direct_gap_eV": 2.09, "density_g_per_cm3": 5.34, "volume_Å3_per_atom": 39.94, "magnetic_order": "none", "formation_energy_with_spin_orbit_eV_per_atom": -0.837, "band_gap_with_spin_orbit_eV": 1.97, "least_direct_gap_with_spin_orbit_eV": 1.99, "dimensions_of_bonding": 3, "is_polar": true, "nearest_neighbours_Å": {"Sc–I": 2.88, "Ga–I": 3.14, "Tl–I": 3.47}, "neighbours": {"Tl1": "6 I (3 at 3.47 and 3 at 3.57 Å)", "Tl2": "6 I (3 at 3.47 and 3 at 3.57 Å)", "Sc": "6 I (3 at 2.88 and 3 at 2.90 Å) [ScI₆ octahedron]", "Ga": "6 I (3 at 3.14 and 3 at 3.22 Å) [GaI₆ octahedron, angles 84 to 99°]", "I1": "1 Sc at 2.88 Å, 1 Ga at 3.22 Å and 2 Tl at 3.47 and 3.57 Å", "I2": "1 Sc at 2.90 Å, 1 Ga at 3.14 Å and 2 Tl at 3.47 and 3.57 Å"}, "lowest_mixture_of_other_formulas": [{"formula": "Tl3ScI6", "space_group": "P2_1/c", "share_of_atoms": 0.5, "formation_energy_eV_per_atom": -1.013, "structure_is_by_analogy": true}, {"formula": "TlGaI3", "space_group": "P2_1/c", "share_of_atoms": 0.25, "formation_energy_eV_per_atom": -0.645, "structure_is_from": "Alexandria"}, {"formula": "ScI3", "space_group": "R-3", "share_of_atoms": 0.2, "formation_energy_eV_per_atom": -1.437, "structure_is_by_analogy": true}, {"formula": "Ga", "share_of_atoms": 0.05}], "energy_above_that_mixture_meV_per_atom": 72}, "notes_on_the_results": {"notes": ["Through its 6 I, Tl1 shares a face with 1 Ga, edges with 3 Sc, and corners with 6 Tl (Tl–I–Tl 107 to 118°) and 3 Ga. Through its 6 I, Tl2 shares a face with 1 Sc, edges with 3 Ga, and corners with 6 Tl (Tl–I–Tl 107 to 118°) and 3 Sc. Through its 6 I, Sc shares a face with 1 Tl, edges with 3 Tl, and corners with 3 Tl and 6 Ga. Through its 6 I, Ga shares a face with 1 Tl, edges with 3 Tl, and corners with 3 Tl and 6 Sc.", "The formation energy is relative to hcp Tl, hcp Sc (ferromagnetic in r²SCAN+rVV10, unlike the real metal; the moments lower that metal by about 40 meV per Sc atom), α-Ga and solid I₂.", "No moments survive from a start with parallel spins.", "The band gap is indirect, from the zone-boundary point k = (0, 0, 1.5) to the zone-boundary point k = (0.5, 0, 0.5). The least direct gap lies at the zone-boundary point k = (0.5, 0, 0.5). Here k is in the reciprocal axes of the conventional cell."], "on_the_method": {"known_error": "On compounds with a large volume per atom in our tests, it missed measured formation enthalpies by 0.06 eV per atom and volumes by 1.7% on average. Its competing phases and elements may have used any of our builds. Put on one zero, their energies agreed within 0.13 meV per atom in nine of ten, but about one magnetic run in fifty ended in another state."}}, "run_times": {"relaxation_and_ground_state": ["The learned potential PET-MAD, first guess at the structure, which DFT may not use (10 atoms): 10 s on 4 vCPUs (Intel Xeon).", "Our DFT code, r²SCAN+rVV10 single point, 2 runs (10 atoms): 8 s (16 k-points) and 29 s (3×3×3 k-mesh, spin-polarised) on 4 vCPUs (Intel Xeon).", "Our DFT code, r²SCAN+rVV10 relaxation, 2 runs (10 atoms): 8 s (98 k-points, 2 steps) and 18 s (3×3×3 k-mesh, 7 steps) on 16 vCPUs (Intel Xeon).", "Our DFT code, r²SCAN+rVV10 single point with band energies, 2 runs (10 atoms, 3×3×3 k-mesh): 12 s (bands at 37 k-points) and 15 s (bands at 44 k-points) on 16 vCPUs (Intel Xeon).", "Our DFT code, r²SCAN+rVV10+SOC single point with band energies (10 atoms, 16 k-points, bands at 8 k-points): 15 s on 16 vCPUs (Intel Xeon).", "Together these used 21 vCPU-minutes."]}}